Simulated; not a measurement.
{"formula": "AgGaO2", "space_group": "R-3m", "property": "point defect", "of": {"defect": "Ga on Ag's site"}, "method": {"name": "r²SCAN supercell at one k-point, searched from several starting structures in PBEsol, relaxed in VASP, given its energies by single points in our DFT code, corrected for its size, and set against HSE06's band edges, with VASP's changes of energy in a larger supercell of 140 atoms", "program": "VASP 6.6.1 for the supercells' structures, with our DFT code for their energies, our DFT code for the band edges and the permittivity, and pydefect 0.10.1 for the correction", "known_error": "This sort of defect wasn't checked systematically, but donors' levels deeper than 0.1 eV were 0.4 eV from measured ones on average, and anion vacancies' 0.6 eV; formation energies were 0.5 eV off for Schottky and Frenkel pairs, nearly all in halides, and a like calculation of neutral oxygen vacancies was 0.8 eV off; those tests had no larger supercell. All those tests but the oxygen vacancies' had VASP's energies for the supercells, and not our DFT code's. The cells weren't relaxed again in our DFT code, which would usually change the energies only slightly. A capture's relaxation and emission peak are more sensitive to that."}, "notes": ["Charges from +2 to 0 were calculated, in a supercell of 72 atoms whose images lie 9.7 Å apart. There, at one mean-value k-point, away from Γ, VASP relaxed eleven defect structures with PBEsol, and then, with r²SCAN, the best at each charge that the defect held. A relaxation stops, often at its first step in the second functional, once it is predicted to gain under 4 meV more in the first or 8 meV in the second, and that gain is counted. One that runs out of steps may have up to 50 meV left. The size correction (after Kumagai and Oba) uses a static permittivity of 8.3 to 11.8 by axis.", "The remaining notes are on the crystal's structure and ground state.", "r²SCAN puts Cu's and Ag's filled d levels too high, so such a compound's gap is typically 0.8 to 1.5 eV too narrow, and can close."], "caution": "Some of these results are doubtful; see the notes after them.", "structure": {"cell": {"a": 2.984, "c": 18.626}, "sites": [["Ag", "3a", 0, 0, 0], ["Ga", "3b", 0, 0, 0.5], ["O", "6c", 0, 0, 0.1128]], "relaxed_in": "r²SCAN", "starting_structure": "a calculated one from the Open Quantum Materials Database"}, "values": {"host_band_gap_eV": 2.02, "stable_charges": [2, 1, 0], "further_charges_may_be_stable": true, "transition_levels": [{"charges": "+2/+1", "above_valence_band_eV": 0.95, "below_conduction_band_eV": 1.07}, {"charges": "+1/0", "above_valence_band_eV": 1.14, "below_conduction_band_eV": 0.88}], "formation_energy_with_fermi_level_at_valence_band_top_eV": {"+2": 1.52, "+1": 2.48, "0": 3.62}, "formation_energy_with_fermi_level_in_mid_gap_eV": 3.49, "growth_for_these_energies": {"chemical_potentials_from_elements_at_0_K_eV": {"Ga": -3.8, "Ag": 0.0}, "in_equilibrium_with": ["elemental Ag", "solid Ga₂O₃ from the Materials Project"]}, "unpaired_electrons": {"+2": 0, "+1": 1, "0": 0}, "capture_of_a_carrier": {"charge_before": 2, "captures": "electron", "zero_phonon_line_eV": 1.06, "relaxation_energy_eV": 0.52, "mean_phonon_energy_meV": 57, "huang_rhys_factor": 9.0, "classical_barrier_to_nonradiative_capture_eV": 0.15, "emission_peak_if_radiative_eV": 0.55, "emission_width_at_300_K_eV": 0.45}}, "ground_state": {"method": "r²SCAN", "program": "our DFT code", "energy_above_hull_meV_per_atom": 0, "magnetic_order": "none"}, "notes_on_the_results": {"notes": ["Aligned by the mean electrostatic potential, HSE06's valence-band top lies 0.67 eV below r²SCAN's, and its conduction-band bottom 0.26 eV above r²SCAN's, whose gap is 1.09 eV with the supercell's settings. Unless it is said below, a deep level stays put while those edges move, so its depth changes by that edge's shift.", "The formation energies and levels are from single points in our DFT code with r²SCAN, at the same k-point, on the structures that VASP relaxed: the perfect cell's and the defect's at charges of +2, +1 and 0. The elements' energies are our DFT code's too, as the chemical potentials are. The structures, the spins, the orbitals that decide which states count, the changes in the larger supercell and the relaxation that follows a capture are VASP's. So are r²SCAN's own gap and band edges above.", "With r²SCAN, VASP also relaxed the states that are stable or nearly so in a larger supercell, of 140 atoms whose images lie 12.9 Å apart, and corrected them likewise. That changed their energies by −0.05 eV at +2, −0.06 eV at +1 and −0.09 eV at 0. The results include those changes, while the structures, the relaxation that follows a capture and any other state's energy are the first cell's. Counting from the valence-band top, the first cell alone gave (+2/+1) at 0.97 eV; (+1/0) at 1.17 eV.", "At a charge of +2, it has 2 O at 1.82 Å, where Ag had 2 O at 2.10 Å, and lies 0.3 Å off the site. At a charge of +1, with one unpaired electron and 50% of the atoms' spin on one Ga and two O, it has 2 O at 2.01 Å, where Ag had 2 O at 2.10 Å, and lies 0.3 Å off the site. At a charge of 0, it has 2 O at 2.14 Å, where Ag had 2 O at 2.10 Å.", "By these energies the crystal can't form from O₂ at 1000 K and 1 bar (−1.10 eV for O), so the growth that needs the least of that gas is taken, whether or not it is the best.", "At a charge of +2 the defect can capture an electron from the conduction-band bottom, which frees 1.06 eV. The atoms then move, and give 0.52 eV to phonons, so the emission peaks at 0.55 eV. Of that relaxation, 0.14 eV is the correction for the cell's size, mostly for the ions' polarisation beyond it. The motion and its forces are only those within the cell. By the forces that set off that motion, the phonons' mean energy is 57 meV, and so the Huang–Rhys factor is 9.0. That makes the band 0.41 eV wide at half its height in the cold, and 0.45 eV at 300 K. The two states' parabolas cross 0.15 eV up, which is the classical barrier to capture without light. Any error in HSE06's gap passes into these energies. Stiff modes rule the phonons' mean energy, so the Huang–Rhys factor is a lower bound. In our tests in GaN, this method's emission peaks were 0.15 to 0.9 eV too low.", "No run was made at a negative charge, since the search stops where PBEsol shows no level of the defect's own for more electrons, so such a state isn't ruled out.", "The charge +1 is stable by only 0.09 eV, which is within this method's error, so it may not be stable at all. Only the nearest neighbours are listed, so longer bonds may be left out."]}, "run_times": {"this_property": ["Our DFT code, r²SCAN single point, 5 runs: from 5 s (4 atoms, 256 k-points) to 46 s (72 atoms, 1 k-point, spin-polarised, charged cell) on 4 vCPUs, summing to 2.1 min.", "Our DFT code, HSE06 single point with band energies (4 atoms, 432 k-points, bands at 1 k-point): 19 s on 16 vCPUs (AMD EPYC).", "Our DFT code, r²SCAN single point with band energies (4 atoms, 400 k-points, bands at 4 k-points): 6 s on 4 vCPUs (AMD EPYC).", "Our DFT code, r²SCAN DFPT Γ-point phonons, permittivity and Born charges with their ground state (4 atoms, 432 k-points, further k-points of its own for the field's response): 28 s on 4 vCPUs (AMD EPYC).", "pydefect, finite-size charge corrections, 15 runs: 2 to 3 s each on 4 vCPUs, summing to 33 s.", "Its runs, timed or not, include those on the perfect crystal, and any on an element, but not those behind its hull of competing phases."]}}